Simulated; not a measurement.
{"formula": "C13H14FNO7S", "space_group": "P2_1", "property": "spin–orbit splittings at the band edges", "method": {"name": "r²SCAN with spin–orbit coupling", "program": "dft", "known_error": "In our tests on 11 semiconductors with no atom heavier than tellurium, r²SCAN's split-off energies were typically 5% under the measured ones (in Carrier and Wei, arXiv:cond-mat/0403409), while its gaps are usually too narrow, and its spin splittings have had only one test against measurement (Sakano et al., arXiv:1205.3005)."}, "notes": ["The bands, and so the gap, were made self-consistent with spin–orbit coupling, with no atom moved.", "Coordinates of k are in the reciprocal axes of the conventional cell.", "The remaining notes are on the crystal's structure and ground state.", "In a crystal of molecules, the gap in r²SCAN+rVV10 was typically 35 to 45% narrower than by G₀W₀ in our tests."], "values": {"r²SCAN_gap_without_the_coupling_eV": 3.56, "r²SCAN_gap_with_the_coupling_eV": 3.56, "valence_top_at": "Γ", "conduction_bottom_at": "zone-boundary point k = (0.5, 0, −0.5)", "valence_spin_splitting_meV": 0, "valence_spin_splitting_coefficient_α_eV_Å": "under 0.05", "conduction_spin_splitting_meV": 0, "conduction_spin_splitting_coefficient_α_eV_Å": "under 0.05"}, "structure": {"cell": {"a": 6.487, "b": 12.396, "c": 8.456, "beta": 95.93}, "sites": [["C", "2a", 0.0902, 0, 0.1903], ["C", "2a", 0.1032, 0.025, 0.3498], ["C", "2a", 0.1098, 0.893, 0.1405], ["C", "2a", 0.1349, 0.9434, 0.4635], ["C", "2a", 0.1335, 0.8113, 0.2514], ["C", "2a", 0.144, 0.8352, 0.4142], ["C", "2a", 0.1615, 0.9695, 0.6327], ["C", "2a", 0.3264, 0.3948, 0.3718], ["C", "2a", 0.3386, 0.3071, 0.4745], ["C", "2a", 0.3437, 0.4999, 0.4282], ["C", "2a", 0.3665, 0.3246, 0.6374], ["C", "2a", 0.3739, 0.518, 0.5913], ["C", "2a", 0.3837, 0.4298, 0.6919], ["H", "2a", 0.0837, 0.1071, 0.3888], ["H", "2a", 0.1083, 0.8747, 0.015], ["H", "2a", 0.1464, 0.7279, 0.2153], ["H", "2a", 0.172, 0.7869, 0.6253], ["H", "2a", 0.1709, 0.3205, 0.1767], ["H", "2a", 0.1971, 0.0838, 0.7835], ["H", "2a", 0.2546, 0.4441, 0.1379], ["H", "2a", 0.3263, 0.2257, 0.4281], ["H", "2a", 0.289, 0.7182, 0.8828], ["H", "2a", 0.3301, 0.5675, 0.3465], ["H", "2a", 0.3742, 0.2582, 0.721], ["H", "2a", 0.3854, 0.5988, 0.6401], ["H", "2a", 0.4208, 0.3348, 0.161], ["H", "2a", 0.511, 0.6709, 0.9342], ["O", "2a", -0.0011, 0.701, 0.8649], ["O", "2a", 0.1313, 0.5691, 0.0633], ["O", "2a", 0.1716, 0.8994, 0.7375], ["O", "2a", 0.166, 0.7539, 0.5179], ["O", "2a", 0.1784, 0.0732, 0.6651], ["O", "2a", 0.235, 0.1138, 0.9672], ["O", "2a", 0.4347, 0.7237, 0.8665], ["N", "2a", 0.2923, 0.3743, 0.2009], ["S", "2a", 0.0447, 0.1025, 0.0477], ["F", "2a", 0.4096, 0.4467, 0.8502]], "relaxed_in": "r²SCAN+rVV10", "starting_structure": "a measured one from the Crystallography Open Database"}, "ground_state": {"method": "r²SCAN+rVV10", "program": "dft", "energy_above_hull_meV_per_atom": 184, "magnetic_order": "none"}, "notes_on_the_results": {"notes": ["Without the coupling, neither edge is a threefold level that lies clear of the other bands, so no split-off energy is given.", "Spins at the valence edge: the band's two branches lie within 1 meV of each other. Near Γ they have no splitting that is linear in k, or one with a coefficient under 0.05 eV Å.", "Spins at the conduction edge: the band's two branches lie within 1 meV of each other. Near the zone-boundary point k = (0.5, 0, −0.5) they have no splitting that is linear in k, or one with a coefficient under 0.05 eV Å.", "The remaining notes are on the crystal's structure and ground state.", "Its volume ends 6% smaller than in the measured structure from which it began. The calculation leaves out thermal and zero-point expansion."]}, "run_times": {"this_property": ["r²SCAN single point, 2 runs (74 atoms): 20 s (20 k-points) and 66 s (60 k-points) on 16 vCPUs (Intel Xeon).", "r²SCAN single point with band energies, 3 runs (74 atoms, 20 k-points): from 26 s (bands at 10 k-points) to 82 s (bands at 64 k-points) on 16 vCPUs (Intel Xeon), summing to 2.6 min.", "r²SCAN+SOC single point with band energies (74 atoms, 20 k-points, with a search for the band edges over many further k-points): 6.1 min on 16 vCPUs (Intel Xeon).", "Together these used 2.7 vCPU-hours."]}}